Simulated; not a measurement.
{"formula": "Na3Ce2ThS6", "space_group": "C2/m", "property": "relaxed structure and formation energy", "method": {"name": "r²SCAN", "program": "our DFT code", "known_error": "On compounds other than oxides and halides in our tests, it missed measured formation enthalpies by 0.06 eV per atom and volumes by 1.6% on average. Its competing phases and elements may have used any of our builds. Put on one zero, their energies agreed within 0.13 meV per atom in nine of ten, but about one magnetic run in fifty ended in another state."}, "notes": ["A learned potential took the relaxation's first steps, and DFT finished it. No distortion of lower symmetry was looked for, except any that an order of spins or orbitals brings, so the crystal may be unstable against one.", "The values with spin–orbit coupling rest on a further run, with no atom moved and the spins started along c. All the others leave it out. In our tests on ThN and ThTe, the coupling raised the formation energy by 0.01 eV per atom in our DFT code, but by 0.06 and 0.03 in VASP.", "The hull is built from a list of measured and predicted phases of these elements, in the same method. Most of those were relaxed by a learned potential and then loosely by DFT, which in a few left the potential's cell as it was.", "In our tests the cohesive energies of Th to Cm missed by up to 1 eV per atom.", "The states at the Fermi level are averaged over about 0.1 eV.", "A label such as Na1 counts that element's sites, in the structure's order.", "The formation energy is relative to bcc Na, fcc Ce, fcc Th and orthorhombic S₈.", "Our list of phases has no other structure of this formula, so none was compared.", "r²SCAN leaves the 4f electron of trivalent Ce at the Fermi level, which can make an insulator a metal. A partly filled 4f shell has several states in r²SCAN, and a calculation can end in one that is up to 0.1 eV per atom above the lowest.", "Thorium has no stable isotope, so this crystal is radioactive.", "r²SCAN can give a metal moments that are too large, or that the real one lacks, and can choose the wrong order.", "The moment on Ce is the spin alone, without the orbital moment, which opposes the spin and is usually larger."], "caution": "Some of these results are doubtful; see the notes after them.", "structure": {"cell": {"a": 7.159, "b": 12.403, "c": 7.073, "beta": 109.74}, "sites": [["Na", "2a", 0, 0, 0], ["Na", "4g", 0, 0.3322, 0], ["Ce", "4h", 0, 0.1667, 0.5], ["Th", "2d", 0, 0.5, 0.5], ["S", "4i", 0.2539, 0, 0.7373], ["S", "8j", 0.2424, 0.3375, 0.739]], "relaxed_in": "r²SCAN", "before_relaxation": {"source": "a calculated one from the Alexandria database", "space_group": "C2/m", "cell": {"a": 7.12, "b": 12.331, "c": 7.122, "beta": 109.48}, "sites": [["Na", "2a", 0, 0, 0], ["Na", "4g", 0, 0.3325, 0], ["Ce", "4h", 0, 0.1666, 0.5], ["Th", "2d", 0, 0.5, 0.5], ["S", "4i", 0.2507, 0, 0.7353], ["S", "8j", 0.2426, 0.3361, 0.7361]]}}, "values": {"formation_energy_eV_per_atom": -2.02, "energy_above_hull_meV_per_atom": 32, "cohesive_energy_eV_per_atom": 4.92, "band_gap_eV": 0.0, "states_at_fermi_level_per_eV_per_atom": 0.6, "unenhanced_sommerfeld_coefficient_mJ_per_K2_per_mol_of_atoms": 1.42, "density_g_per_cm3": 4.35, "volume_Å3_per_atom": 24.63, "magnetic_order": "antiferromagnetic", "kind_of_order_is_decided_in_this_method": false, "net_moment_μB_per_formula_unit": 0.0, "formation_energy_with_spin_orbit_eV_per_atom": -2.018, "band_gap_with_spin_orbit_eV": 0.0, "states_at_fermi_level_with_spin_orbit_per_eV_per_atom": 0.54, "dimensions_of_bonding": 3, "is_polar": false, "nearest_neighbours_Å": {"Th–S": 2.81, "Ce–S": 2.89, "Na–S": 2.93}, "neighbours": {"Na1": "6 S (4 at 2.93 and 2 at 3.01 Å) [NaS₆ octahedron]", "Na2": "6 S (2 at 2.93, 2 at 2.95 and 2 at 2.99 Å) [NaS₆ octahedron]", "Ce": "6 S at 2.89 Å [CeS₆ octahedron, angles 86 to 93°]", "Th": "6 S (2 at 2.81 and 4 at 2.82 Å) [ThS₆ octahedron]", "S1": "1 Th at 2.81 Å, 2 Ce at 2.89 Å and 3 Na (2 at 2.95 and 1 at 3.01 Å)", "S2": "1 Th at 2.82 Å, 2 Ce at 2.89 Å and 3 Na (2 at 2.93 and 1 at 2.99 Å)"}, "lowest_mixture_of_other_formulas": [{"formula": "Na2ThS3", "space_group": "C2/m", "share_of_atoms": 0.5, "formation_energy_eV_per_atom": -1.919, "structure_is_by_analogy": true}, {"formula": "NaCe3S4", "space_group": "Pm-3m", "share_of_atoms": 0.333, "formation_energy_eV_per_atom": -2.231, "structure_is_from": "Alexandria"}, {"formula": "NaCeS2", "space_group": "R-3m", "share_of_atoms": 0.167, "formation_energy_eV_per_atom": -2.094, "structure_is_from": "the Materials Project"}], "energy_above_that_mixture_meV_per_atom": 32}, "notes_on_the_results": {"notes": ["Through its 6 S, each Na shares edges with 6 Na, 4 Ce and 2 Th, and corners with 4 Ce and 2 Th. Through its 6 S, Ce shares edges with 6 Na, 3 Ce and 3 Th, and corners with 6 Na. Through its 6 S, Th shares edges with 6 Na and 6 Ce, and corners with 6 Na.", "The magnetic order is undecided, since the lowest states are too close to rank with confidence.", "Its Fermi level lies about 0.3 eV above a gap of about 0.4 eV, with 2 electrons between them for every 24 atoms."]}, "run_times": {"relaxation_and_ground_state": ["The learned potential PET-MAD, first guess at the structure, which DFT may not use (12 atoms): 14 s on 4 vCPUs (Intel Xeon).", "Our DFT code, r²SCAN single point (12 atoms, 36 k-points, spin-polarised): 71 s on 4 vCPUs (Intel Xeon).", "Our DFT code, r²SCAN single point, 14 runs (spin-polarised): from 28 s (24 atoms, 90 k-points, light settings) to 2.7 min (48 atoms, 48 k-points, light settings) on 16 vCPUs, summing to 17 min.", "Our DFT code, r²SCAN relaxation (12 atoms, 135 k-points, spin-polarised, 7 steps): 5.6 min on 16 vCPUs (Intel Xeon).", "Our DFT code, r²SCAN single point, 5 runs (light settings): from 9 s (12 atoms, 180 k-points) to 2.3 min (24 atoms, 96 k-points, spin-polarised) on 16 vCPUs (Intel Xeon), summing to 5.3 min.", "Our DFT code, r²SCAN single point with band energies (24 atoms, 144 k-points, bands at 151 k-points, spin-polarised): 3.4 min on 16 vCPUs (Intel Xeon).", "Our DFT code, r²SCAN single point with density of states (24 atoms, 32 k-points, 256-point k-mesh for the density of states, spin-polarised): 68 s on 16 vCPUs (Intel Xeon).", "Our DFT code, r²SCAN+SOC single point with density of states (24 atoms, 32 k-points, 256-point k-mesh for the density of states): 23 min on 16 vCPUs (Intel Xeon).", "Together these used 15 vCPU-hours."]}}